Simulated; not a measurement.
{"formula": "Ba2TlIn", "space_group": "Amm2", "property": "electric field gradients and quadrupole couplings", "method": {"name": "r²SCAN", "program": "dft", "known_error": "In our tests on 74 crystals, 83 quadrupole couplings of various elements lay typically 10% from the measured ones, and within 25% four times in five, though small ones can be far off."}, "notes": ["The gradients are for atoms at rest. Vzz is the tensor's principal value of largest size. A coupling is the size of eQVzz/h, for the isotope's tabulated quadrupole moment Q (Stone, IAEA, INDC(NDS)-0833, 2021). A site's number counts its element's sites in the structure's order.", "Spin–orbit coupling is left out, which can move the gradients at and beside Tl and In. In our tests it moved some heavy elements' by next to nothing, and Bi's in Bi₂Se₃ by over half.", "We haven't compared a gradient at Tl with measurement, so the known error doesn't cover it."], "caution": "Some of these results are doubtful; see the notes after them.", "structure": {"cell": {"a": 5.677, "b": 8.288, "c": 12.569}, "sites": [["Ba", "2a", 0, 0, 0], ["Ba", "2a", 0, 0, 0.4564], ["Ba", "2b", 0.5, 0, 0.2036], ["Ba", "2b", 0.5, 0, 0.6578], ["Tl", "4d", 0, 0.2082, 0.7465], ["In", "4e", 0.5, 0.2012, 0.9114]], "relaxed_in": "r²SCAN", "starting_structure": "a calculated one from the Open Quantum Materials Database"}, "values": {"sites": {"Ba1": {"Vzz_1e21_V_per_m2": 2.02, "asymmetry": 0.56, "isotope": "137Ba", "quadrupole_coupling_size_MHz": 11.5, "highest_NQR_line_MHz": 6.06}, "Ba2": {"Vzz_1e21_V_per_m2": -6.45, "asymmetry": 0.04, "isotope": "137Ba", "quadrupole_coupling_size_MHz": 36.8, "highest_NQR_line_MHz": 18.4}, "Ba3": {"Vzz_1e21_V_per_m2": -5.47, "asymmetry": 0.35, "isotope": "137Ba", "quadrupole_coupling_size_MHz": 31.2, "highest_NQR_line_MHz": 15.9}, "Ba4": {"Vzz_1e21_V_per_m2": 3.47, "asymmetry": 0.09, "isotope": "137Ba", "quadrupole_coupling_size_MHz": 19.8, "highest_NQR_line_MHz": 9.93}, "Tl": {"Vzz_1e21_V_per_m2": 6.84, "asymmetry": 0.64}, "In": {"Vzz_1e21_V_per_m2": 3.79, "asymmetry": 0.76, "Vzz_axis": "along a", "isotope": "115In", "quadrupole_coupling_size_MHz": 70.7, "highest_NQR_line_MHz": 11.2}}}, "ground_state": {"method": "r²SCAN", "program": "dft", "energy_above_hull_meV_per_atom": 3, "magnetic_order": "none"}, "notes_on_the_results": {"notes": ["By Löwdin's projections, In's p orbital along the axis of Vzz holds 0.64 electrons, and the two across it 0.72 each on average. These counts move charge from anions to cations, so they compare only between sites with like neighbours, and to about 0.03 electron. In our tests an imbalance of under 0.2 electron followed the gradient poorly.", "At Ba1, Ba2, Ba3, Ba4 and Tl, a coarser mesh of k-points may change the gradient by up to a quarter, or by 0.04 × 10²¹ V/m² where it is small."]}, "run_times": {"this_property": ["r²SCAN single point with electric field gradients, 2 runs (8 atoms): 41 s (1,408 k-points) and 63 s (648 k-points) on 16 vCPUs (Intel Xeon).", "r²SCAN single point (8 atoms, 288 k-points): 61 s on 4 vCPUs (Intel Xeon).", "Together these used 32 vCPU-minutes."]}}